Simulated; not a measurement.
{"formula": "Tl3AsS4", "space_group": "Pnma", "property": "lattice thermal conductivity", "of": {"temperature_K": 300}, "method": {"name": "the phonons' Boltzmann equation with three-phonon, four-phonon and isotope scattering, and wave-like tunnelling between branches, on forces from r²SCAN+rVV10", "program": "The DFT code, phono3py 4.13 and FourPhonon 1.3, with our own scripts for the force constants", "known_error": "In our test of r²SCAN near 300 K on 7 crystals with such strongly damped phonons, it was typically a factor of 1.4 from the measured value, and mostly too low."}, "notes": ["The conductivity is a mean over directions, for the perfect lattice as it is at 0 K, whether or not that survives to this temperature.", "The force constants were fitted to the forces in 46 randomly displaced supercells, with Born charges found by perturbation theory with r²SCAN.", "The strongest bonds set the cubic forces' share, which says little of a loosely held atom.", "The carriers' medians are weighted by the heat that each mode carries, and that of the free path needn't be the product of the other two. These medians follow whichever modes still carry the heat, so more scattering can raise them.", "Branches are counted from the lowest at each wavevector.", "The phonons' mesh has 175 wavevectors, and a listed mode's share of the heat is that of all its equivalent wavevectors together. The modes nearest Γ also stand for the longer waves that the mesh misses, so their shares, and those of the lowest frequencies, depend on the mesh. The four-phonon rates are sampled at random, so the lifetime and share of a mode that is scattered mostly that way can be far off.", "Tunnelling between branches is in the conductivity, and is left out of the shares of the heat and of the medians.", "An element's sites are numbered in the order in which the structure lists them.", "Wavevectors q are in the reciprocal axes of the conventional cell.", "The vibrations are calculated without spin–orbit coupling, which can shift them with such heavy atoms.", "The remaining notes are on the crystal's structure and ground state.", "The gap in r²SCAN+rVV10 is typically 20 to 30% too narrow, by our tests."], "caution": "Some of these results are doubtful; see the notes after them.", "values": {"conductivity_W_per_m_K": 0.31, "conductivity_by_axis_W_per_m_K": {"a": 0.35, "b": 0.3, "c": 0.29}, "isotopically_pure_conductivity_W_per_m_K": 0.31, "conductivity_in_100_nm_grains_W_per_m_K": 0.28, "conductivity_by_axis_within_one_100_nm_grain_W_per_m_K": {"a": 0.3, "b": 0.28, "c": 0.26}, "frequency_below_which_heat_is_carried_in_100_nm_grains_cm-1": {"50%": 18, "90%": 86}, "percent_of_heat_by_the_lowest_three_branches_in_100_nm_grains": 54, "lattice_thermal_diffusivity_mm2_per_s": 0.22, "isochoric_heat_capacity_MJ_per_m3_K": 1.43, "heat_carriers": {"median_free_path_nm": 9.2, "median_speed_km_per_s": 0.98, "median_lifetime_ps": 8.8, "percent_of_heat_capacity_that_carries_half_the_heat": 0.48}, "frequency_below_which_heat_is_carried_cm-1": {"50%": 17, "90%": 63}, "percent_of_heat_by_frequency_cm-1": {"0 to 20": 60, "20 to 40": 25, "40 to 60": 5, "60 to 80": 1, "80 to 100": 2, "100 to 120": 1, "120 to 140": 0, "140 to 160": 0, "160 to 180": 1, "180 to 200": 1, "over 200": 4}, "percent_of_heat_by_branch": {"1": 16, "2": 25, "3": 19, "4": 0, "5": 4, "6": 7, "7 to 96": 29}, "modes_that_carry_the_most_heat": [{"branch": 3, "at": "q = (1/7, 0, 0)", "equivalent_wavevectors": 2, "frequency_cm-1": 12, "speed_km_per_s": 2.2, "lifetime_ps": 38, "percent_of_heat": 8.1}, {"branch": 2, "at": "q = (1/7, 0, 0)", "equivalent_wavevectors": 2, "frequency_cm-1": 7, "speed_km_per_s": 1.3, "lifetime_ps": 73, "percent_of_heat": 5.0}, {"branch": 6, "at": "q = (1/7, 0, 1/5)", "equivalent_wavevectors": 4, "frequency_cm-1": 21, "speed_km_per_s": 2.1, "lifetime_ps": 9.5, "percent_of_heat": 4.2}, {"branch": 3, "at": "q = (0, 0, 1/5)", "equivalent_wavevectors": 2, "frequency_cm-1": 18, "speed_km_per_s": 2.2, "lifetime_ps": 12, "percent_of_heat": 4.0}, {"branch": 2, "at": "q = (0, 0, 1/5)", "equivalent_wavevectors": 2, "frequency_cm-1": 9, "speed_km_per_s": 1.2, "lifetime_ps": 40, "percent_of_heat": 3.8}, {"branch": 3, "at": "q = (0, 1/5, 0)", "equivalent_wavevectors": 2, "frequency_cm-1": 14, "speed_km_per_s": 2.0, "lifetime_ps": 16, "percent_of_heat": 3.5}, {"branch": 2, "at": "q = (1/7, 0, 1/5)", "equivalent_wavevectors": 4, "frequency_cm-1": 11, "speed_km_per_s": 1.2, "lifetime_ps": 19, "percent_of_heat": 2.7}, {"branch": 2, "at": "q = (1/7, 1/5, 0)", "equivalent_wavevectors": 4, "frequency_cm-1": 9, "speed_km_per_s": 0.99, "lifetime_ps": 23, "percent_of_heat": 2.0}], "heat_capacity_weighted_anharmonic_linewidth_percent_of_frequency": 6.9, "cubic_forces_at_classical_thermal_displacements_percent_of_harmonic": 20, "four_phonon_percent_of_heat_carrying_phonons_scattering": 22, "tunnelling_percent_of_conductivity": 41}, "structure": {"cell": {"a": 8.889, "b": 10.781, "c": 9.083}, "sites": [["Tl", "4c", 0.1121, 0.25, 0.1098], ["Tl", "8d", 0.0633, 0.5485, 0.3045], ["As", "4c", 0.2187, 0.25, 0.5271], ["S", "4c", 0.1936, 0.25, 0.7674], ["S", "4c", 0.494, 0.25, 0.0674], ["S", "8d", 0.1565, 0.5854, 0.9644]], "relaxed_in": "r²SCAN+rVV10", "starting_structure": "a measured one from the Crystallography Open Database"}, "ground_state": {"method": "r²SCAN+rVV10", "program": "dft", "energy_above_hull_meV_per_atom": 0, "magnetic_order": "none"}, "notes_on_the_results": {"notes": ["The conductivity would be 21% higher without four-phonon scattering, and unchanged in the relaxation-time approximation.", "Our own correction for the longest sound waves, which phono3py's mesh samples poorly, gives 10% of the conductivity.", "The grains' walls are taken to scatter every phonon. The conductivity in grains includes 0.13 W/(m K) of tunnelling, which was calculated again with the walls' scattering added to the modes' widths. The values by axis within one grain include tunnelling.", "Tunnelling isn't calculated again for the mean values without four-phonon scattering and with one isotope of each element, but is held at 0.13 W/(m K).", "By the fitted force constants, the lowest optical mode at Γ is 19 cm⁻¹, with 92% of its kinetic energy on Tl (62% on Tl1 and 30% on Tl2); and the lowest mode of the waves that double the cell, at q = (0, 1/2, 0), is 13 cm⁻¹, moving the atoms mostly along c, with 76% of its kinetic energy on Tl (47% on Tl2 and 29% on Tl1) and 15% on S. Under 40 cm⁻¹ the fit can be off by tens of cm⁻¹, and can hide a weak instability. A mode can be low because its atoms are heavy, so these shares needn't show which atom is held most loosely.", "At 300 K its phonons are strongly damped. Heat then also shifts their frequencies, which is left out, and can change the value by a third or more.", "A separate calculation of its harmonic spectrum, by frozen waves, found no imaginary mode at its own wavevectors."]}, "run_times": {"this_property": ["Drawing of randomly displaced supercells: 2 s on 4 vCPUs (Intel Xeon).", "r²SCAN+rVV10 single point, 50 runs: from 27 s (128 atoms, 2 k-points) to 2.8 min (160 atoms, 2×2×2 k-mesh) on 16 vCPUs (Intel Xeon), summing to 49 min.", "r²SCAN DFPT permittivity and Born charges with their ground state (32 atoms, 3×3×3 k-mesh, further k-points of its own for the field's response): 83 s on 16 vCPUs (AMD EPYC).", "phono3py and FourPhonon, phonon Boltzmann transport with three-phonon scattering and randomly sampled four-phonon processes, after a fit of force constants to given forces (32 atoms, 175 three-phonon q-points): 6.9 min on 16 vCPUs (AMD EPYC).", "Together these used 15 vCPU-hours."]}}